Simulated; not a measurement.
{"material": "Pt(001) on BaF₂(111) (fluorite structure)", "family": "metal films on oxides and halides", "design": {"metal": "Pt(001)", "substrate": "BaF2(111)"}, "interface": "Pt(001) on BaF₂(111) (fluorite structure)", "metal_structure": "fcc", "model": "A clean film on a clean face, at 0 K. It is strained to a common cell with at least six of its atoms to a layer, and never to a smaller one or a multiple of that, even where the two lattices match, so it usually meets the face at many different sites. The work of adhesion is the work to part them, or twice the metal's surface energy if that is less. The contact angle follows from it by the Young–Dupré equation.", "method": "r²SCAN+rVV10 with PAW at 450 eV, in the DFT code. The learned potential PET-MAD searched for the face's reconstruction and the film's placing, and DFT relaxed the lowest that it found, with the ceramic's lower half held and the film's outer layers rigid. There is no dipole correction. Each material's crystal and surface energy, and an insulator's band edges, were calculated once beforehand, and aren't among this design's timed runs.", "check_against_measurements": {"summary": "The work of adhesion was compared with published wetting, mostly read at second hand (Harding 1970, Ogino 1973, Li 1992, Gladkikh 2015, and others). Nearly all is of liquid drops, whose works were divided by 0.78, the median ratio of the liquids' measured tensions to the calculated surface energies. On 46 pairs, changes were 0.73 J/m² off, against 0.84 for predicting none, but changes of substrate alone were no better than predicting none, and Fe, Co and Ni on silica came out about 1 J/m² too low. So the least change is supported only for a change of metal. A single contact angle, fitted to all pairs, does better, at 0.60. Pairs that reacted in the laboratory were left out, though some are allowed here, such as Ti on MgO. The angle was not scored, and the height and the barrier are unchecked. Three pairs that were found later, on Y₂O₃ and BaTiO₃, were missed by 0.4 to 0.6 J/m², and leave those figures nearly as they are. Only 16 of the listed crystals were compared, so the rest are unchecked, as are films of Sb, Bi and compounds.", "properties": {"work of adhesion": {"bar": "missed, with an error in a change of 0.73 J/m² where at most 0.45 was allowed, and 73% of signs right where 80% were needed", "least_change_taken_as_resolved": "0.8 J/m²"}}, "failed": {"a work of adhesion's change between two substrates": "an error in a change of 0.68 J/m², against a bar of 0.45 and 0.60 for predicting no change"}}, "work_of_adhesion_J_per_m2": 0.62, "work_to_part_J_per_m2": 0.62, "work_to_part_before_sides_relax_J_per_m2": 0.71, "work_to_part_by_PET_MAD_J_per_m2": 0.26, "given_back_as_sides_relax_J_per_m2": {"film": 0.04, "ceramic": 0.05}, "contact_angle_degrees": 139, "metal_surface_energy_J_per_m2": 2.5, "ceramic_surface_energy_mean_of_both_faces_J_per_m2": 0.43, "first_layer_above_highest_ceramic_atom_angstrom": 2.31, "first_layer_to_nearest_ceramic_atom": {"Pt–F": {"least_angstrom": 2.26, "mean_angstrom": 2.98, "film_atoms": 15, "film_atoms_near_the_least": 4, "near_means_within_angstrom": 0.35}, "Pt–Ba": {"least_angstrom": 3.41, "mean_angstrom": 3.66, "film_atoms": 15, "film_atoms_near_the_least": 9, "near_means_within_angstrom": 0.35}}, "in_the_top_angstrom_of_a_cell_of_the_bare_face": "1 F and 1 Ba", "area_angstrom2": 115.1, "film_principal_strains": [0.0172, -0.0212], "angle_as_laid_between_film_shortest_in_plane_bond_and_face_shortest_repeat_degrees": 5.2, "k_mesh": [3, 3, 1], "electron_barrier_with_HSE06_edges_eV": 4.43, "ceramic_HSE06_gap_on_its_mesh_eV": 8.87, "barrier_range_over_the_middle_atoms_eV": 0.14, "barrier_definition": "The bulk's HSE06 conduction edge, lined up on the electrostatic potential at the slab's middle atoms, less the slab's r²SCAN+rVV10 Fermi level. The range is the span of those atoms' line-ups. That span is between single sites of a thin, relaxed slab, and isn't the mean's error. In 173 test designs the innermost atoms alone moved the mean by at most about 0.25 eV.", "bulk_HSE06_and_r2SCAN_edges_seconds_on_16_CPUs": 5, "structure_relaxed_by_PET_MAD": {"cell_angstrom": [[-2.178, 11.319, 0.0], [-8.714, -7.546, 0.0], [0.0, 0.0, 28.169]], "elements": ["F", "F", "F", "F", "F", "F", "F", "Ba", "Ba", "Ba", "Ba", "Ba", "Ba", "Ba", "F", "F", "F", "F", "F", "F", "F", "F", "F", "F", "F", "F", "F", "F", "Ba", "Ba", "Ba", "Ba", "Ba", "Ba", "Ba", "F", "F", "F", "F", "F", "F", "F", "F", "F", "F", "F", "F", "F", "F", "Ba", "Ba", "Ba", "Ba", "Ba", "Ba", "Ba", "F", "F", "F", "F", "F", "F", "F", "Pt", "Pt", "Pt", "Pt", "Pt", "Pt", "Pt", "Pt", "Pt", "Pt", "Pt", "Pt", "Pt", "Pt", "Pt", "Pt", "Pt", "Pt", "Pt", "Pt", "Pt", "Pt", "Pt", "Pt", "Pt", "Pt", "Pt", "Pt", "Pt", "Pt", "Pt", "Pt", "Pt", "Pt", "Pt", "Pt", "Pt", "Pt", "Pt", "Pt", "Pt", "Pt", "Pt", "Pt", "Pt", "Pt", "Pt", "Pt", "Pt", "Pt", "Pt", "Pt", "Pt", "Pt", "Pt", "Pt", "Pt", "Pt", "Pt", "Pt"], "positions_angstrom": [[-4.351, 2.515, 5.5], [-2.173, 6.288, 5.5], [-8.708, 2.515, 5.5], [-2.173, -1.258, 5.5], [-8.708, -5.031, 5.5], [-6.53, -1.258, 5.5], [-6.53, 6.288, 5.5], [-6.533, 1.257, 6.322], [-4.355, 5.03, 6.322], [-2.176, 8.804, 6.322], [-4.355, -2.516, 6.322], [-2.176, 1.257, 6.322], [-8.712, -2.516, 6.322], [-8.712, 5.03, 6.322], [-8.708, 0.0, 7.232], [-6.529, 3.774, 7.232], [-4.351, 7.547, 7.232], [-6.529, -3.773, 7.232], [-4.351, 0.0, 7.232], [-2.172, 3.774, 7.232], [-10.886, 3.774, 7.232], [-6.534, 1.259, 8.972], [-4.355, 5.032, 8.972], [-2.177, 8.805, 8.972], [-4.355, -2.514, 8.972], [-2.177, 1.259, 8.972], [-8.712, -2.514, 8.972], [-8.712, 5.032, 8.972], [-8.714, 0.0, 9.886], [-6.535, 3.773, 9.886], [-4.357, 7.546, 9.886], [-6.535, -3.773, 9.886], [-4.357, 0.0, 9.886], [-2.178, 3.773, 9.886], [0.0, 0.0, 9.886], [-4.367, 2.508, 10.811], [-2.183, 6.285, 10.807], [-8.724, 2.525, 10.82], [-2.171, -1.246, 10.824], [-8.698, -5.038, 10.801], [-6.534, -1.249, 10.813], [-6.517, 6.287, 10.798], [-8.759, 0.059, 12.564], [-6.596, 3.776, 12.566], [-4.363, 7.614, 12.568], [-6.478, -3.794, 12.549], [-4.313, -0.023, 12.587], [-2.168, 3.701, 12.545], [-10.894, 3.768, 12.61], [-4.38, 2.519, 13.478], [-2.181, 6.262, 13.47], [-8.716, 2.509, 13.503], [-2.19, -1.25, 13.489], [-8.684, -4.996, 13.45], [-6.56, -1.24, 13.471], [-6.49, 6.269, 13.453], [-6.542, 1.258, 14.19], [-4.346, 5.015, 14.059], [-2.256, 8.794, 14.456], [-4.412, -2.57, 14.456], [-2.094, 1.274, 14.465], [-8.709, -2.505, 14.048], [-8.664, 5.102, 14.468], [-3.103, -0.957, 16.824], [-3.847, 2.809, 16.854], [-5.415, 0.513, 16.808], [-7.01, -1.733, 16.849], [-8.644, -3.966, 16.79], [-1.475, 1.28, 16.648], [-4.518, 6.531, 16.744], [-6.154, 4.288, 16.792], [-7.746, 2.046, 16.832], [-9.31, -0.253, 16.811], [-2.225, 5.05, 16.828], [-4.646, -3.271, 16.624], [-8.516, 5.851, 16.619], [-10.059, 3.511, 16.796], [-2.958, 8.814, 16.655], [-1.135, -0.609, 18.698], [-1.865, 3.142, 18.73], [-3.459, 0.898, 18.738], [-5.045, -1.397, 18.725], [-6.632, -3.704, 18.666], [-8.301, -5.9, 18.679], [-2.588, 6.958, 18.721], [-4.204, 4.702, 18.744], [-5.792, 2.418, 18.748], [-7.376, 0.148, 18.752], [-8.976, -2.126, 18.754], [-4.863, 8.442, 18.676], [-6.519, 6.246, 18.655], [-8.117, 3.967, 18.714], [-9.711, 1.655, 18.73], [-3.097, -0.986, 20.706], [-3.823, 2.788, 20.706], [-5.42, 0.524, 20.706], [-7.018, -1.74, 20.706], [-8.615, -4.004, 20.706], [-1.499, 1.278, 20.706], [-4.549, 6.561, 20.706], [-6.146, 4.297, 20.706], [-7.744, 2.033, 20.706], [-9.341, -0.231, 20.706], [-2.225, 5.051, 20.706], [-4.694, -3.25, 20.706], [-8.47, 5.806, 20.706], [-10.068, 3.542, 20.706], [-2.951, 8.824, 20.706], [-1.136, -0.608, 22.669], [-1.862, 3.165, 22.669], [-3.46, 0.901, 22.669], [-5.057, -1.363, 22.669], [-6.655, -3.627, 22.669], [-8.252, -5.891, 22.669], [-2.588, 6.938, 22.669], [-4.186, 4.674, 22.669], [-5.783, 2.41, 22.669], [-7.381, 0.146, 22.669], [-8.978, -2.118, 22.669], [-4.912, 8.447, 22.669], [-6.509, 6.183, 22.669], [-8.107, 3.919, 22.669], [-9.704, 1.656, 22.669]]}, "structure_relaxed_by_DFT": {"cell_angstrom": [[-2.178, 11.319, 0.0], [-8.714, -7.546, 0.0], [0.0, 0.0, 28.169]], "elements": ["F", "F", "F", "F", "F", "F", "F", "Ba", "Ba", "Ba", "Ba", "Ba", "Ba", "Ba", "F", "F", "F", "F", "F", "F", "F", "F", "F", "F", "F", "F", "F", "F", "Ba", "Ba", "Ba", "Ba", "Ba", "Ba", "Ba", "F", "F", "F", "F", "F", "F", "F", "F", "F", "F", "F", "F", "F", "F", "Ba", "Ba", "Ba", "Ba", "Ba", "Ba", "Ba", "F", "F", "F", "F", "F", "F", "F", "Pt", "Pt", "Pt", "Pt", "Pt", "Pt", "Pt", "Pt", "Pt", "Pt", "Pt", "Pt", "Pt", "Pt", "Pt", "Pt", "Pt", "Pt", "Pt", "Pt", "Pt", "Pt", "Pt", "Pt", "Pt", "Pt", "Pt", "Pt", "Pt", "Pt", "Pt", "Pt", "Pt", "Pt", "Pt", "Pt", "Pt", "Pt", "Pt", "Pt", "Pt", "Pt", "Pt", "Pt", "Pt", "Pt", "Pt", "Pt", "Pt", "Pt", "Pt", "Pt", "Pt", "Pt", "Pt", "Pt", "Pt", "Pt", "Pt", "Pt"], "positions_angstrom": [[-4.351, 2.515, 5.5], [-2.173, 6.288, 5.5], [-8.708, 2.515, 5.5], [-2.173, -1.258, 5.5], [-8.708, -5.031, 5.5], [-6.53, -1.258, 5.5], [-6.53, 6.288, 5.5], [-6.533, 1.257, 6.322], [-4.355, 5.03, 6.322], [-2.176, 8.804, 6.322], [-4.355, -2.516, 6.322], [-2.176, 1.257, 6.322], [-8.712, -2.516, 6.322], [-8.712, 5.03, 6.322], [-8.708, 0.0, 7.232], [-6.529, 3.774, 7.232], [-4.351, 7.547, 7.232], [-6.529, -3.773, 7.232], [-4.351, 0.0, 7.232], [-2.172, 3.774, 7.232], [-10.886, 3.774, 7.232], [-6.534, 1.259, 8.972], [-4.355, 5.032, 8.972], [-2.177, 8.805, 8.972], [-4.355, -2.514, 8.972], [-2.177, 1.259, 8.972], [-8.712, -2.514, 8.972], [-8.712, 5.032, 8.972], [-8.714, 0.0, 9.886], [-6.535, 3.773, 9.886], [-4.357, 7.546, 9.886], [-6.535, -3.773, 9.886], [-4.357, 0.0, 9.886], [-2.178, 3.773, 9.886], [0.0, 0.0, 9.886], [-4.37, 2.507, 10.813], [-2.186, 6.283, 10.806], [-8.729, 2.525, 10.821], [-2.177, -1.245, 10.818], [-8.7, -5.04, 10.792], [-6.538, -1.248, 10.809], [-6.521, 6.284, 10.788], [-8.774, 0.065, 12.56], [-6.61, 3.77, 12.559], [-4.372, 7.622, 12.556], [-6.478, -3.789, 12.533], [-4.32, -0.025, 12.578], [-2.175, 3.694, 12.536], [-10.905, 3.76, 12.6], [-4.381, 2.518, 13.472], [-2.187, 6.257, 13.46], [-8.73, 2.514, 13.498], [-2.208, -1.247, 13.471], [-8.68, -4.993, 13.424], [-6.571, -1.239, 13.455], [-6.494, 6.266, 13.429], [-6.549, 1.258, 14.129], [-4.358, 5.023, 14.009], [-2.305, 8.785, 14.428], [-4.424, -2.599, 14.435], [-2.062, 1.272, 14.435], [-8.713, -2.517, 14.009], [-8.679, 5.138, 14.432], [-3.098, -0.965, 16.815], [-3.84, 2.799, 16.829], [-5.406, 0.51, 16.773], [-7.015, -1.726, 16.807], [-8.631, -3.987, 16.778], [-1.481, 1.27, 16.622], [-4.526, 6.534, 16.75], [-6.142, 4.268, 16.774], [-7.751, 2.034, 16.797], [-9.314, -0.258, 16.8], [-2.222, 5.044, 16.794], [-4.667, -3.262, 16.611], [-8.486, 5.823, 16.612], [-10.061, 3.51, 16.799], [-2.961, 8.818, 16.632], [-1.134, -0.613, 18.666], [-1.854, 3.134, 18.687], [-3.445, 0.898, 18.698], [-5.05, -1.395, 18.69], [-6.625, -3.669, 18.642], [-8.268, -5.89, 18.659], [-2.592, 6.955, 18.68], [-4.195, 4.689, 18.709], [-5.788, 2.405, 18.708], [-7.372, 0.143, 18.711], [-8.975, -2.132, 18.714], [-4.894, 8.43, 18.659], [-6.53, 6.212, 18.63], [-8.111, 3.948, 18.683], [-9.718, 1.647, 18.694], [-3.097, -0.989, 20.628], [-3.823, 2.784, 20.628], [-5.421, 0.52, 20.628], [-7.018, -1.744, 20.628], [-8.616, -4.008, 20.628], [-1.5, 1.275, 20.628], [-4.55, 6.557, 20.628], [-6.147, 4.293, 20.628], [-7.744, 2.029, 20.628], [-9.342, -0.234, 20.628], [-2.226, 5.048, 20.628], [-4.695, -3.253, 20.628], [-8.471, 5.802, 20.628], [-10.068, 3.539, 20.628], [-2.952, 8.821, 20.628], [-1.136, -0.612, 22.591], [-1.863, 3.161, 22.591], [-3.46, 0.897, 22.591], [-5.058, -1.366, 22.591], [-6.655, -3.63, 22.591], [-8.253, -5.894, 22.591], [-2.589, 6.934, 22.591], [-4.186, 4.67, 22.591], [-5.784, 2.407, 22.591], [-7.381, 0.143, 22.591], [-8.979, -2.121, 22.591], [-4.912, 8.444, 22.591], [-6.51, 6.18, 22.591], [-8.108, 3.916, 22.591], [-9.705, 1.652, 22.591]]}, "run_times": ["search of a film's placings with PET-MAD (123 atoms): 43 s on 16 vCPUs (Intel Xeon).", "r²SCAN+rVV10 relaxation of a slab, 5 runs (60 to 123 atoms): 36 to 265 s each on 16 vCPUs (AMD EPYC, Intel Xeon).", "r²SCAN+rVV10 levels of a slab (123 atoms): 166 s on 16 vCPUs (AMD EPYC)."]}